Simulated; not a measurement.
{"formula": "Ga2Se3", "space_group": "I4_1md", "property": "lattice thermal conductivity", "of": {"temperature_K": 300}, "method": {"name": "the phonons' Boltzmann equation with three-phonon, four-phonon and isotope scattering, and wave-like tunnelling between branches, on forces from r²SCAN+rVV10", "program": "The DFT code, phono3py 4.13 and FourPhonon 1.3, with our own scripts for the force constants", "known_error": "In our test of r²SCAN near 300 K on 44 crystals that are bonded in three dimensions, it lay typically 13% above single crystals' measured values and 50% above polycrystals', and one in ten was off by a factor of 2."}, "notes": ["The conductivity is a mean over directions, for the perfect lattice as it is at 0 K, whether or not that survives to this temperature.", "The force constants were fitted to the forces in 128 randomly displaced supercells, with Born charges found by perturbation theory with r²SCAN.", "The strongest bonds set the cubic forces' share, which says little of a loosely held atom.", "The carriers' medians are weighted by the heat that each mode carries, and that of the free path needn't be the product of the other two. These medians follow whichever modes still carry the heat, so more scattering can raise them.", "Branches are counted from the lowest at each wavevector.", "The phonons' mesh has 810 wavevectors, and a listed mode's share of the heat is that of all its equivalent wavevectors together. The modes nearest Γ also stand for the longer waves that the mesh misses, so their shares, and those of the lowest frequencies, depend on the mesh. The four-phonon rates are sampled at random, so the lifetime and share of a mode that is scattered mostly that way can be far off.", "Tunnelling between branches is in the conductivity, and is left out of the shares of the heat and of the medians.", "The grains' walls are taken to scatter every phonon. The values by axis within one grain have the bulk crystal's tunnelling.", "An element's sites are numbered in the order in which the structure lists them.", "Wavevectors q are in the reciprocal axes of the conventional cell.", "The remaining notes are on the crystal's structure and ground state.", "The gap in r²SCAN+rVV10 is typically 20 to 30% too narrow, by our tests."], "caution": "The crystal's structure or ground state is in some doubt; see the notes after the results.", "structure": {"cell": {"a": 7.072, "c": 10.95}, "sites": [["Ga", "8b", 0, 0.2328, 0], ["Se", "4a", 0, 0, 0.6212], ["Se", "8b", 0, 0.2454, 0.22]], "relaxed_in": "r²SCAN+rVV10", "starting_structure": "a calculated one from the Open Quantum Materials Database"}, "values": {"conductivity_W_per_m_K": 2.7, "conductivity_by_axis_W_per_m_K": {"a": 2.9, "b": 2.9, "c": 2.3}, "isotopically_pure_conductivity_W_per_m_K": 2.7, "conductivity_in_100_nm_grains_W_per_m_K": 1.5, "conductivity_by_axis_within_one_100_nm_grain_W_per_m_K": {"a": 1.7, "b": 1.7, "c": 1.1}, "frequency_below_which_heat_is_carried_in_100_nm_grains_cm-1": {"50%": 41, "90%": 144}, "percent_of_heat_by_the_lowest_three_branches_in_100_nm_grains": 54, "lattice_thermal_diffusivity_mm2_per_s": 1.9, "isochoric_heat_capacity_MJ_per_m3_K": 1.42, "heat_carriers": {"median_free_path_nm": 86, "median_speed_km_per_s": 1.8, "median_lifetime_ps": 46, "percent_of_heat_capacity_that_carries_half_the_heat": 0.46}, "frequency_below_which_heat_is_carried_cm-1": {"50%": 26, "90%": 128}, "percent_of_heat_by_frequency_cm-1": {"0 to 20": 29, "20 to 40": 41, "40 to 60": 6, "60 to 80": 6, "80 to 100": 3, "100 to 120": 3, "120 to 140": 5, "140 to 160": 3, "over 160": 3}, "percent_of_heat_by_branch": {"1": 17, "2": 36, "3": 20, "4": 2, "5": 2, "6": 2, "7 to 30": 21}, "modes_that_carry_the_most_heat": [{"branch": 2, "at": "q = (1/9, 0, 0)", "equivalent_wavevectors": 4, "frequency_cm-1": 11, "speed_km_per_s": 2.1, "lifetime_ps": 280, "percent_of_heat": 6.2}, {"branch": 3, "at": "q = (1/9, 0, 0)", "equivalent_wavevectors": 4, "frequency_cm-1": 21, "speed_km_per_s": 3.8, "lifetime_ps": 77, "percent_of_heat": 5.3}, {"branch": 2, "at": "q = (1/9, 0, 1/5)", "equivalent_wavevectors": 8, "frequency_cm-1": 18, "speed_km_per_s": 2.2, "lifetime_ps": 120, "percent_of_heat": 5.1}, {"branch": 3, "at": "q = (1/9, 0, 1/5)", "equivalent_wavevectors": 8, "frequency_cm-1": 26, "speed_km_per_s": 3.0, "lifetime_ps": 56, "percent_of_heat": 4.8}, {"branch": 3, "at": "q = (0, 0, 1/5)", "equivalent_wavevectors": 2, "frequency_cm-1": 20, "speed_km_per_s": 3.1, "lifetime_ps": 120, "percent_of_heat": 3.4}, {"branch": 2, "at": "q = (1/9, 1/9, 1/5)", "equivalent_wavevectors": 8, "frequency_cm-1": 22, "speed_km_per_s": 2.1, "lifetime_ps": 88, "percent_of_heat": 3.3}, {"branch": 2, "at": "q = (1/9, 1/9, 0)", "equivalent_wavevectors": 4, "frequency_cm-1": 18, "speed_km_per_s": 2.3, "lifetime_ps": 130, "percent_of_heat": 3.1}, {"branch": 2, "at": "q = (2/9, 1/9, 1/5)", "equivalent_wavevectors": 16, "frequency_cm-1": 26, "speed_km_per_s": 1.6, "lifetime_ps": 64, "percent_of_heat": 2.2}], "heat_capacity_weighted_anharmonic_linewidth_percent_of_frequency": 1.5, "cubic_forces_at_classical_thermal_displacements_percent_of_harmonic": 19, "four_phonon_percent_of_heat_carrying_phonons_scattering": 24, "tunnelling_percent_of_conductivity": 3}, "measured": ["Measured on Ga2Se3 (phase not stated): thermal conductivity 0.005 W/(cm K), or 0.5 W/(m K) (298 K, lattice part).", "Measured on Ga2Se3 (sphalerite, F-43m): thermal conductivity 0.51 W/(m K) (300 K, lattice part).", "Measured on Ga2Se3 (α, F-43m): thermal conductivity 0.51 W/(m K) (300 K).", "Measured on Ga2Se3 (defect zinc blende, F-43m): thermal conductivity 0.51 W/(m K) (lattice part).", "Measured on Ga2Se3 (phase not stated): thermal conductivity 0.5 W/(m K) (298 K).", "Measured on Ga2Se3 (phase not stated): thermal conductivity 0.005 W/(cm K) (298 K, lattice part)."], "ground_state": {"method": "r²SCAN+rVV10", "program": "dft", "energy_above_hull_meV_per_atom": 27, "magnetic_order": "none"}, "notes_on_the_results": {"notes": ["The conductivity would be 42% higher without four-phonon scattering, and unchanged in the relaxation-time approximation.", "Our own correction for the longest sound waves, which phono3py's mesh samples poorly, gives 16% of the conductivity.", "Tunnelling isn't calculated again for the mean values without four-phonon scattering, with one isotope of each element and in grains, but is held at 0.09 W/(m K).", "By the fitted force constants, the lowest optical mode at Γ is 51 cm⁻¹, moving the atoms mostly perpendicular to c, with 92% of its kinetic energy on Se (83% on Se1); and the lowest mode of the waves that double the cell, at q = (1/2, 0, 1/2), is 23 cm⁻¹, moving the atoms mostly perpendicular to c, with 70% of its kinetic energy on Se (37% on Se2 and 33% on Se1) and 30% on Ga. Under 40 cm⁻¹ the fit can be off by tens of cm⁻¹, and can hide a weak instability.", "A separate calculation of its harmonic spectrum, by frozen waves, found no imaginary mode at its own wavevectors.", "The remaining notes are on the crystal's structure and ground state.", "The crystal lies 27 meV per atom above another structure of this formula, a measured one (COD 2020137) in space group Cc."]}, "run_times": {"this_property": ["Drawing of randomly displaced supercells: 2 s on 4 vCPUs (AMD EPYC).", "r²SCAN+rVV10 single point, 132 runs: from 10 s (30 atoms, 9 k-points) to 38 s (50 atoms, 12 k-points) on 16 vCPUs (AMD EPYC), summing to 43 min.", "r²SCAN DFPT permittivity and Born charges with their ground state (10 atoms, 75 k-points, further k-points of its own for the field's response): 41 s on 16 vCPUs (AMD EPYC).", "phono3py and FourPhonon, phonon Boltzmann transport with three-phonon scattering and randomly sampled four-phonon processes, after a fit of force constants to given forces (10 atoms, 810 three-phonon q-points): 2.0 min on 16 vCPUs (AMD EPYC).", "Together these used 12 vCPU-hours."]}}